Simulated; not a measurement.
{"property": "binding energies and charge levels of a defect pair", "host": "In₀.₅Ga₀.₅As, with In and Ga in alternate (001) planes (the real alloy is mostly random)", "formula": "InGaAs2", "space_group": "P-4m2", "defect": "Si on a site of In next to Te on a site of As", "symbol": "Si_In–Te_As", "method": "The defects' values and the gaps are calculated by DFT, and not measured. The main ones are the hybrid HSE06's, with r²SCAN's beside them where those were obtained. The program is the DFT code, a plane-wave PAW code, at 420 eV, with one mean-value k-point in each supercell. In every functional the cell is held at r²SCAN's lattice, and the host's sites and the distances between them are r²SCAN's. At each charge r²SCAN relaxed many starts in the small cell (sites, bonds made or broken, spins and random moves), and the best of those in the main cell. HSE06 then relaxed the best few at the charges that might be stable, with further starts where a carrier might settle on one atom. In the main cell the lowest states' energies add r²SCAN's change from that k-point to a 2×2×2 mesh. Charged cells have Kumagai and Oba's correction (Phys. Rev. B 89, 195205), by our own code, with the static permittivity. Band edges are the perfect crystal's in the same functional, a hybrid's from a coarse mesh plus r²SCAN's change to a fine one, and they aren't shifted to the measured gap. As a check of the size, r²SCAN's lowest structures were relaxed again in the large cell. There is no spin–orbit coupling, dispersion term or vibrational energy. Each run's spin is collinear and fixed. Open shells with no net spin were tried only on dangling bonds in a covalent crystal, or where some moments had turned over by themselves. Holes on separate anions were mostly tried only with parallel spins, so their net spin is undecided.", "known_error": "Against 60 measured levels of pairs, most of them in Si and none a deep one in an oxide, this method's HSE06 missed by 0.09 eV on average and by at most 0.42, so close levels or spins may be in the wrong order, and 14 of the 60 came out metastable or at or beyond a band's edge. Against 18 measured binding energies HSE06 missed by 0.21 eV on average and by at most 0.74, nearly always binding too strongly. Other functionals' values weren't checked against measurements. Levels in wide-gap oxides and nitrides are probably less sure, since they move with the share of exact exchange. The large cell moved about 95% of r²SCAN's levels and bindings by 0.09 eV or less, though it tends to move a layered host's further. Searching 61 defects again, with three times the random moves, found a lower state in HSE06 for 5 of them, by 0.2 to 0.5 eV, and at 7 of 183 stable charges.", "definitions": "The two parts are nearest neighbours of their kinds of site, and an interstitial lies beside its partner or on an atom beside it. A binding energy is the separate parts' energy less the pair's, so it's positive where they attract. At a fixed charge the parts share it in the cheapest way that their counted states allow, which may leave a hole (h⁺) or an electron (e⁻) to the crystal. At a given Fermi level each has its own stable charge, and electrons come and go at that level. A neutral defect is the lowest of its neutral state and its charged ones with their carriers given to the crystal, at the band's edge or self-trapped. Each charge has the lowest sites, shape and spin that were found for it, so a level may join states on unlike sites. Levels are thermodynamic. Stable charges, structures and unlabelled values are HSE06's. A level at or just beyond an edge is of a localised state, and may lie inside the real gap, above all where HSE06's is too narrow. Another functional's values are for the same charges, from its own valence band, and may lie outside its own gap. They're left out where no such state was obtained in it, or its lowest isn't counted. A state isn't counted if a carrier has over 30% of its weight spread on the far half of the atoms, so shallow, hydrogen-like levels are missing, and such a donor or acceptor shows as charged across the gap. Nor is one in which the host breaks down at an extreme charge, by joining its anions with more holes than the parts bring or by further atoms leaving their sites, though most that have a milder charge's shape do count, as do most pairs with v_O at +2. Such states weren't searched in full. A state's energy is its cell's less the perfect cell's, with its electrons exchanged at the valence band's top and no reservoir for its atoms. Its nearest atoms are in Å from its middle. An atom's moment is the spin in its share of the cell, which can be a neighbour's dangling bond's. A small v is a vacancy.", "notes_with_values_in_HSE06_unless_they_name_another_method": [], "band_gap_eV": {"HSE06": 0.63, "r2SCAN": 0.29}, "binding_energies": {"at_fixed_charge": [{"reaction": "Si_In(+1) + Te_As(+1) → Si_In–Te_As(+2)", "binding_eV": {"HSE06": -0.44, "r2SCAN": -0.42, "r2SCAN_in_the_large_cell": -0.43}}], "by_fermi_level_in_HSE06": [{"fermi_level": "the valence band's top", "reaction": "Si_In(+1) + Te_As(+1) → Si_In–Te_As(+2)", "binding_eV": {"HSE06": -0.44}}, {"fermi_level": "mid-gap", "reaction": "Si_In(+1) + Te_As(+1) → Si_In–Te_As(+2)", "binding_eV": {"HSE06": -0.44}}, {"fermi_level": "the conduction band's bottom", "reaction": "Si_In(+1) + Te_As(+1) → Si_In–Te_As(+2)", "binding_eV": {"HSE06": -0.44}}], "between_neutral_defects_in_HSE06": {"binding_eV": {"HSE06": -0.44}, "with_their_carriers_in_the_crystal": ["Si_In–Te_As(+2)", "Si_In(+1)", "Te_As(+1)"]}, "further_apart_in_r2SCAN": {"charge": 2, "about": "Some pairings beyond nearest neighbours, on the nearest pair's kinds of site, each relaxed once at its spin, with no search. A negative energy means that it's bound more strongly.", "pairings": [{"sites_apart_Å": 4.8, "energy_above_the_nearest_pair_eV": {"r2SCAN": -0.19}}, {"sites_apart_Å": 4.91, "energy_above_the_nearest_pair_eV": {"r2SCAN": -0.2}}]}}, "stable_charges_in_HSE06": [2], "charge_transition_levels": [], "parts_alone": {"Si_In": {"stable_charges_in_HSE06": [1], "charge_transition_levels": []}, "Te_As": {"stable_charges_in_HSE06": [1], "charge_transition_levels": []}}, "states": [{"method": "HSE06, with r²SCAN's change to the finer mesh in its energy", "charge": 2, "stable_for_fermi_levels_eV": [0.0, 0.63], "net_spin_μB": 0, "structure": "One Te lies on a 4-fold site of As, with 1 Si at 2.60 Å, 2 Ga at 2.82 to 2.83 Å and 1 In at 2.89 Å. One Si lies on a 4-fold site of In, with 3 As at 2.39 to 2.40 Å and 1 Te at 2.60 Å. Those two atoms are 2.60 Å apart.", "energy_eV": {"HSE06": 2838.422}, "of_which_Kumagai_Oba_correction_eV": 0.321, "nearest_atoms": ["Te 0.00 1.04 0.78", "Si 0.00 -1.04 -0.78", "As 1.95 -0.92 -2.16", "As -1.95 -0.92 -2.16", "As 0.00 -2.85 0.79", "Ga -2.31 1.16 2.41", "Ga 2.31 1.16 2.41", "In 0.00 3.44 -0.82"]}], "search": {"charges_tried": [0, 1, 2, 3, 4], "r2SCAN_relaxations_in_the_small_cell": 222, "r2SCAN_relaxations_in_the_main_cell": 15, "HSE06_relaxations": 1}, "host_crystal": {"lattice": "relaxed in r²SCAN", "primitive_cell_Å": ["4.1527 0.0000 0.0000", "0.0000 4.1527 0.0000", "0.0000 0.0000 5.9236"], "atoms_Å": ["In 0.0000 0.0000 0.0000", "Ga 2.0764 2.0764 2.9618", "As 0.0000 2.0764 1.5987", "As 2.0764 0.0000 4.3249"], "static_permittivity_in_r2SCAN_xx_yy_zz": [13.7, 13.7, 13.3], "supercells": {"small": {"atoms": 64, "nearest_image_Å": 11.7}, "main": {"atoms": 216, "nearest_image_Å": 17.6, "matrix": [[3, -3, 0], [3, 3, 0], [0, 0, 3]], "k_point": [0.23, -0.23, -0.25]}, "large": {"atoms": 408, "nearest_image_Å": 24.2}}}, "run_times": ["search of many r²SCAN relaxations, four at a time, in the small cell, 9 runs (64 atoms): 1,464 to 2,707 s each on 16 vCPUs (AMD EPYC).", "r²SCAN relaxation, in the main cell, 18 runs: 7 to 23 s each on one H100.", "HSE06 band edges, in the primitive cell (4 atoms): 13 s on 32 vCPUs (AMD EPYC).", "r²SCAN band edges, in the primitive cell, 2 runs (4 atoms): 5 to 14 s each on 32 vCPUs (AMD EPYC).", "HSE06 relaxation, in the main cell, 2 runs: 20 to 21 s each on one H100.", "r²SCAN single point, in the main cell on 2×2×2 k-points, 8 runs: 12 to 25 s each on one H100.", "r²SCAN single point, in the main cell: 5 s on one H100.", "r²SCAN relaxation, in the large cell, 2 runs: 15 to 20 s each on one H100."]}